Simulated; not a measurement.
{"material": "amorphous SiO₂/largely crystalline HfO₂ with an oxide layer of Ac, at 3.6×10¹⁴ cations/cm²", "family": "thinner and thicker dipole layers between amorphous silica and largely crystalline hafnia", "design": {"dopant": "Ac", "codopant": null, "share": 50, "cations": 4}, "added_cations_1e14_per_cm2": {"Ac": 3.63}, "method": "Learned potentials made this structure. NEP89 quenched the two films, and PET-MAD relaxed them, and then, with every mass set to 25 u, melted the middle of the stack at 5000 K, held it at 3200 K for 4.5 ps, cooled it to 1400 K in 9 ps and then to 100 K, and relaxed it. r²SCAN at 500 eV (PAW, Γ point, dipole correction) then relaxed it for up to 12 steps, towards 0.12 eV/Å. Atoms tagged 0 stayed where the potentials put them, and those tagged 2 moved as one body. The undoped stacks' and crystalline oxides' values were calculated beforehand in the DFT code, with the same PAW files. A threshold shift is the vacuum step of a blank, which is the same stack with a layer of HfO₂, less this stack's. The blank's layer has as many cations as this one. What HSE06 adds to the blank is taken from a blank with eight. No cell was tested for whether bonds still join the silica to the hafnia.", "check_against_measurements": "At this dose the method failed its check. With La, Al and Y, mean shifts from the blank were 0.165 V off, where predicting no shift gives 0.166, though the three came out in the measured order. From the stack with no layer, which wasn't the check's zero, they were 0.05 V off. The measured values were interpolated or scaled from other doses, and the other elements and quantities are unchecked at this one. No measured shift was compared for Ac.", "limits": "There is no silicon channel, gate metal or fixed charge, and the layer was put at the interface by hand. The potentials have no explicit long-range electrostatics. PET-MAD's energies favour large dipoles more than r²SCAN's do, so it probably exaggerates differences between layers. The slab's free faces can set its gap. The melt's height is fixed by an assumed volume for each oxide, which the added thickness mostly repeats.", "note": "This is one small glass. Its step scatters from glass to glass by 0.6 to 1.2 V, depending on the layer, so only the mean of many is a prediction. A state's shares are as the DFT code divides it among the atoms, and another division would give other shares.", "zero_of_the_shifts": "The blank only adds HfO₂ to HfO₂, which should shift nothing, yet its vacuum step lies 0.21 ± 0.05 V from that of the stack with no layer, for an unknown cause. So the zero of these shifts is unsure by about that much, and those from the blank were mostly more negative than the measured ones.", "threshold_shift_of_all_cells_V": {"mean": -0.321, "standard_error": 0.074, "cells": 128, "mean_from_the_stack_with_no_layer": -0.108}, "r2SCAN": {"vacuum_step_hafnia_less_silica_eV": -1.536, "slab_gap_eV": 4.568, "highest_filled_state_shares": {"O": 0.95, "Si": 0.0, "Hf": 0.05, "Ac": 0.0}, "lowest_empty_state_shares": {"O": 0.41, "Si": 0.0, "Hf": 0.58, "Ac": 0.01}, "threshold_shift_V": -0.135, "largest_force_left_eV_per_angstrom": 0.536, "dopants": {"Ac": {"effective_coordination_number": 5.15, "oxygen_bond_angstrom": 2.504, "share_of_its_oxygens_on_Si": 0.61, "share_of_its_oxygens_on_Hf": 0.56}}, "Si_O_Si_bridges": 43, "oxygens_on_one_Si": 11, "O_O_bonds": 0}, "structure_from_the_learned_potentials": {"cell_angstrom": [10.5, 10.5, 28.0], "elements": "O Si O O O O O O O O O O O Si Si Si O O Si Si O O O O Si Si O Si Si O Si O Si O O O O Si O Si Si O O O Si O O O O O Si O O O O O O O Si O Si O Si O O Si Si Si Si O O O Hf O O Hf Hf O O O O O O O O O O O O Hf O O O Hf O Hf O O O O O O Hf O Hf O O Hf Hf Hf O O Hf O O O Hf Hf O O O O Hf O Hf Hf O Hf O Hf O Hf O O Hf Hf O O O Hf O O O Hf O Ac O Ac O Ac O O Ac O", "tags": "0110011100010000110011011111000110010011100000101001011000011110001100111112112222211121222111121121222111221121222211221121212211222112221112121111111111", "positions_angstrom": [[9.02, 7.674, 5.96], [5.407, 4.357, 15.912], [3.476, 7.71, 10.633], [6.569, 7.898, 8.57], [5.704, 0.952, 7.612], [2.549, 8.784, 12.848], [6.364, 5.601, 16.903], [2.487, 1.583, 9.864], [7.184, 9.766, 6.023], [5.627, 4.313, 5.394], [6.888, 3.154, 7.279], [1.978, 4.174, 10.658], [9.786, 10.264, 5.92], [10.114, 6.482, 6.298], [3.222, 9.884, 6.241], [6.782, 3.162, 5.651], [6.715, 3.513, 15.354], [2.756, 6.296, 13.699], [4.653, 4.762, 6.66], [9.652, 3.538, 5.935], [5.921, 6.067, 10.395], [0.196, 5.253, 12.457], [3.261, 10.345, 7.793], [5.853, 2.527, 9.633], [6.356, 5.347, 11.796], [2.109, 7.774, 9.703], [1.794, 9.397, 9.643], [2.158, 7.842, 14.162], [9.175, 4.836, 8.557], [6.327, 1.685, 5.16], [5.993, 0.391, 6.088], [7.072, 9.987, 10.11], [3.913, 8.51, 11.98], [0.166, 2.249, 5.793], [3.303, 5.57, 6.236], [9.148, 6.208, 17.115], [5.41, 5.811, 7.626], [2.508, 6.942, 6.653], [4.867, 9.757, 11.627], [5.725, 2.59, 11.22], [7.79, 8.758, 9.286], [2.224, 7.022, 8.245], [3.272, 8.268, 6.16], [9.987, 6.098, 7.89], [8.67, 9.215, 6.451], [1.891, 0.118, 5.619], [8.635, 7.929, 10.358], [4.352, 3.371, 7.497], [7.342, 9.526, 12.774], [10.084, 5.055, 5.488], [0.534, 0.724, 6.323], [9.953, 4.611, 9.972], [1.067, 7.062, 5.941], [1.825, 2.316, 12.469], [6.725, 3.775, 11.66], [8.748, 9.251, 8.072], [8.274, 3.358, 5.079], [9.363, 3.619, 7.518], [5.638, 2.512, 8.085], [4.151, 2.813, 11.495], [6.458, 10.195, 11.59], [0.213, 6.23, 19.159], [0.682, 5.171, 10.905], [4.597, 10.316, 5.52], [0.81, 0.624, 7.952], [6.348, 6.304, 8.826], [2.562, 2.682, 11.105], [4.409, 6.263, 13.666], [2.168, 0.381, 8.842], [7.698, 5.417, 8.821], [7.533, 5.991, 12.709], [1.035, 6.784, 10.524], [0.193, 7.636, 17.733], [3.952, 6.193, 18.515], [3.64, 0.938, 18.987], [1.953, 0.821, 22.488], [1.802, 10.451, 18.765], [1.763, 9.027, 17.379], [3.702, 7.22, 22.92], [3.702, 10.027, 22.861], [7.201, 10.029, 22.868], [7.204, 1.97, 22.919], [3.702, 4.777, 22.866], [7.235, 3.668, 19.266], [7.316, 6.256, 19.105], [1.847, 6.509, 17.209], [8.942, 4.824, 20.912], [5.411, 3.567, 17.502], [8.951, 7.545, 21.105], [8.951, 0.823, 22.491], [5.451, 10.072, 20.907], [5.367, 1.033, 17.096], [3.225, 8.192, 15.338], [5.383, 10.202, 18.76], [0.156, 9.001, 19.298], [1.952, 6.072, 22.493], [4.024, 3.426, 15.596], [7.499, 7.809, 15.388], [8.941, 10.073, 20.907], [6.337, 1.283, 11.943], [7.2, 4.78, 22.874], [5.451, 4.824, 20.912], [5.453, 0.822, 22.492], [5.48, 8.677, 17.175], [5.637, 5.088, 18.87], [4.91, 5.74, 15.084], [3.702, 1.968, 22.918], [0.203, 3.408, 21.393], [0.311, 2.64, 17.309], [2.034, 5.134, 18.786], [1.95, 4.819, 20.91], [3.689, 8.919, 19.136], [3.704, 8.658, 21.39], [1.953, 2.293, 21.101], [5.452, 7.545, 21.107], [1.95, 10.068, 20.905], [3.453, 7.846, 17.321], [8.976, 4.968, 18.832], [0.2, 10.027, 22.858], [0.203, 7.22, 22.918], [10.445, 0.988, 18.574], [0.243, 3.704, 19.135], [0.203, 8.657, 21.389], [7.119, 0.972, 19.098], [7.202, 3.413, 21.396], [8.796, 10.255, 18.726], [7.204, 7.221, 22.921], [3.703, 3.409, 21.392], [8.134, 0.712, 16.738], [7.113, 2.252, 17.559], [0.204, 1.968, 22.918], [8.951, 6.074, 22.496], [5.455, 2.295, 21.107], [8.833, 3.474, 17.342], [7.31, 7.502, 17.407], [5.453, 6.073, 22.496], [8.952, 2.297, 21.104], [0.201, 4.778, 22.864], [8.99, 8.748, 17.385], [3.634, 2.419, 17.558], [3.628, 3.698, 19.25], [1.952, 7.542, 21.103], [1.987, 3.816, 17.264], [7.202, 8.662, 21.393], [7.124, 8.92, 19.151], [8.562, 4.901, 15.071], [0.008, 3.365, 15.383], [9.31, 7.611, 12.471], [1.941, 1.323, 17.09], [1.955, 3.872, 14.182], [0.583, 7.74, 14.375], [4.877, 7.701, 13.065], [6.658, 9.887, 15.102], [4.919, 5.204, 12.587]]}, "structure_after_r2SCAN": {"cell_angstrom": [10.5, 10.5, 28.0], "elements": "O Si O O O O O O O O O O O Si Si Si O O Si Si O O O O Si Si O Si Si O Si O Si O O O O Si O Si Si O O O Si O O O O O Si O O O O O O O Si O Si O Si O O Si Si Si Si O O O Hf O O Hf Hf O O O O O O O O O O O O Hf O O O Hf O Hf O O O O O O Hf O Hf O O Hf Hf Hf O O Hf O O O Hf Hf O O O O Hf O Hf Hf O Hf O Hf O Hf O O Hf Hf O O O Hf O O O Hf O Ac O Ac O Ac O O Ac O", "tags": "0110011100010000110011011111000110010011100000101001011000011110001100111112112222211121222111121121222111221121222211221121212211222112221112121111111111", "positions_angstrom": [[9.02, 7.674, 5.96], [5.282, 4.397, 15.519], [3.422, 7.669, 10.521], [6.569, 7.898, 8.57], [5.704, 0.952, 7.612], [2.434, 9.01, 12.598], [6.234, 5.731, 16.355], [2.515, 1.634, 9.778], [7.184, 9.766, 6.023], [5.627, 4.313, 5.394], [6.888, 3.154, 7.279], [1.862, 4.199, 10.774], [9.786, 10.264, 5.92], [10.114, 6.482, 6.298], [3.222, 9.884, 6.241], [6.782, 3.162, 5.651], [6.582, 3.553, 14.95], [2.54, 6.539, 13.374], [4.653, 4.762, 6.66], [9.652, 3.538, 5.935], [5.809, 6.072, 10.339], [0.018, 5.223, 12.488], [3.261, 10.345, 7.793], [5.888, 2.606, 9.619], [6.244, 5.448, 11.766], [2.017, 7.762, 9.672], [1.768, 9.404, 9.632], [2.041, 8.071, 13.916], [9.175, 4.836, 8.557], [6.327, 1.685, 5.16], [5.993, 0.391, 6.088], [6.968, 10.137, 9.914], [3.78, 8.619, 11.753], [0.166, 2.249, 5.793], [3.303, 5.57, 6.236], [9.039, 6.308, 16.408], [5.41, 5.811, 7.626], [2.508, 6.942, 6.653], [4.709, 9.878, 11.382], [5.639, 2.725, 11.184], [7.751, 8.816, 9.287], [2.224, 7.022, 8.245], [3.272, 8.268, 6.16], [9.987, 6.098, 7.89], [8.67, 9.215, 6.451], [1.891, 0.118, 5.619], [8.503, 8.104, 10.489], [4.352, 3.371, 7.497], [7.088, 9.684, 12.578], [10.084, 5.055, 5.488], [0.534, 0.724, 6.323], [9.901, 4.588, 9.98], [1.067, 7.062, 5.941], [1.846, 2.145, 12.378], [6.653, 3.872, 11.693], [8.748, 9.251, 8.072], [8.274, 3.358, 5.079], [9.363, 3.619, 7.518], [5.638, 2.512, 8.085], [4.078, 3.001, 11.388], [6.302, 10.346, 11.351], [0.109, 6.269, 18.501], [0.555, 5.22, 10.947], [4.597, 10.316, 5.52], [0.81, 0.624, 7.952], [6.348, 6.304, 8.826], [2.503, 2.689, 11.048], [4.167, 6.414, 13.513], [2.168, 0.381, 8.842], [7.698, 5.417, 8.821], [7.408, 6.123, 12.634], [0.966, 6.781, 10.502], [0.138, 7.697, 17.049], [3.827, 6.154, 18.142], [3.615, 0.905, 18.434], [1.845, 0.843, 21.937], [1.748, 10.43, 18.258], [1.756, 9.012, 16.874], [3.594, 7.242, 22.368], [3.594, 10.049, 22.309], [7.093, 10.051, 22.317], [7.096, 1.992, 22.367], [3.595, 4.8, 22.314], [7.156, 3.757, 18.719], [7.306, 6.372, 18.528], [1.813, 6.491, 16.645], [8.835, 4.846, 20.361], [5.25, 3.704, 17.091], [8.844, 7.568, 20.553], [8.844, 0.846, 21.939], [5.343, 10.094, 20.356], [5.371, 1.072, 16.536], [3.285, 8.411, 14.952], [5.349, 10.253, 18.247], [0.083, 8.971, 18.725], [1.845, 6.094, 21.941], [4.005, 3.321, 15.127], [7.22, 8.197, 14.832], [8.834, 10.095, 20.355], [6.154, 1.376, 11.879], [7.092, 4.802, 22.322], [5.344, 4.846, 20.36], [5.346, 0.845, 21.941], [5.352, 8.686, 16.722], [5.649, 5.256, 18.363], [4.384, 5.778, 14.961], [3.594, 1.99, 22.367], [0.095, 3.431, 20.841], [0.141, 2.525, 16.829], [1.899, 5.09, 18.222], [1.842, 4.842, 20.359], [3.609, 8.899, 18.672], [3.596, 8.68, 20.838], [1.845, 2.315, 20.55], [5.345, 7.567, 20.556], [1.842, 10.091, 20.354], [3.411, 7.788, 16.943], [8.927, 5.085, 18.24], [0.092, 10.05, 22.307], [0.096, 7.242, 22.367], [10.459, 1.0, 18.261], [0.137, 3.734, 18.611], [0.095, 8.679, 20.837], [6.983, 1.033, 18.598], [7.095, 3.436, 20.844], [8.744, 10.337, 18.174], [7.096, 7.244, 22.37], [3.595, 3.431, 20.841], [8.442, 1.046, 16.473], [7.065, 2.364, 17.068], [0.096, 1.991, 22.366], [8.843, 6.096, 21.944], [5.347, 2.318, 20.555], [8.769, 3.635, 16.799], [7.296, 7.616, 16.742], [5.346, 6.095, 21.945], [8.845, 2.319, 20.553], [0.094, 4.8, 22.312], [8.946, 8.855, 16.78], [3.52, 2.422, 17.042], [3.359, 3.604, 18.72], [1.845, 7.565, 20.552], [1.818, 3.786, 16.664], [7.094, 8.684, 20.841], [7.08, 8.985, 18.582], [8.648, 4.574, 14.377], [-0.058, 3.038, 14.878], [8.905, 8.034, 12.788], [1.857, 1.285, 16.619], [1.913, 3.925, 13.939], [0.516, 8.045, 14.389], [4.752, 7.821, 12.865], [5.615, 9.856, 14.544], [4.809, 5.311, 12.556]]}, "run_times": ["melt and quench of 2 cells with the learned potential PET-MAD, 64 runs (154 atoms): 1,925 to 4,629 s each on 4 vCPUs (AMD EPYC, Intel Xeon).", "r²SCAN relaxation, 128 runs (154 atoms): 229 to 1,231 s each on 16 vCPUs (AMD EPYC, Intel Xeon).", "HSE06 single point, 4 runs (154 atoms): 626 to 1,275 s each on 16 vCPUs (AMD EPYC)."]}